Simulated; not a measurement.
{"material": "Pd(111) on In₂O₃(110) (bixbyite structure)", "family": "metal films on oxides and halides", "design": {"metal": "Pd(111)", "substrate": "In2O3(110)"}, "interface": "Pd(111) on In₂O₃(110) (bixbyite structure)", "metal_structure": "fcc", "model": "A clean film on a clean face, at 0 K. It is strained to a common cell with at least six of its atoms to a layer, and never to a smaller one or a multiple of that, even where the two lattices match, so it usually meets the face at many different sites. The work of adhesion is the work to part them, or twice the metal's surface energy if that is less. The contact angle follows from it by the Young–Dupré equation.", "method": "r²SCAN+rVV10 with PAW at 450 eV, in the DFT code. The learned potential PET-MAD searched for the face's reconstruction and the film's placing, and DFT relaxed the lowest that it found, with the ceramic's lower half held and the film's outer layers rigid. There is no dipole correction. Each material's crystal and surface energy, and an insulator's band edges, were calculated once beforehand, and aren't among this design's timed runs.", "check_against_measurements": {"summary": "The work of adhesion was compared with published wetting, mostly read at second hand (Harding 1970, Ogino 1973, Li 1992, Gladkikh 2015, and others). Nearly all is of liquid drops, whose works were divided by 0.78, the median ratio of the liquids' measured tensions to the calculated surface energies. On 46 pairs, changes were 0.73 J/m² off, against 0.84 for predicting none, but changes of substrate alone were no better than predicting none, and Fe, Co and Ni on silica came out about 1 J/m² too low. So the least change is supported only for a change of metal. A single contact angle, fitted to all pairs, does better, at 0.60. Pairs that reacted in the laboratory were left out, though some are allowed here, such as Ti on MgO. The angle was not scored, and the height and the barrier are unchecked. Three pairs that were found later, on Y₂O₃ and BaTiO₃, were missed by 0.4 to 0.6 J/m², and leave those figures nearly as they are. Only 16 of the listed crystals were compared, so the rest are unchecked, as are films of Sb, Bi and compounds.", "properties": {"work of adhesion": {"bar": "missed, with an error in a change of 0.73 J/m² where at most 0.45 was allowed, and 73% of signs right where 80% were needed", "least_change_taken_as_resolved": "0.8 J/m²"}}, "failed": {"a work of adhesion's change between two substrates": "an error in a change of 0.68 J/m², against a bar of 0.45 and 0.60 for predicting no change"}}, "known_limit": "The work to part is the strained film's, while the metal's surface energy is the unstrained one. The contact angle, the cap on the work of adhesion and any interface energy therefore mix the two, and may be biased where the strain changes the film's area by over 5%, as it does in this cell. The size of that bias wasn't calculated.", "warnings": ["A barrier below about 1 eV may be no barrier at all, since r²SCAN's Fermi level stops near its own conduction edge, which lies up to 0.8 eV below HSE06's."], "work_of_adhesion_J_per_m2": 1.77, "work_to_part_J_per_m2": 1.77, "work_to_part_before_sides_relax_J_per_m2": 2.09, "work_to_part_by_PET_MAD_J_per_m2": 1.35, "contact_angle_degrees": 94, "metal_surface_energy_J_per_m2": 1.89, "ceramic_surface_energy_mean_of_both_faces_J_per_m2": 1.53, "first_layer_above_highest_ceramic_atom_angstrom": 1.99, "first_layer_to_nearest_ceramic_atom": {"Pd–O": {"least_angstrom": 2.09, "mean_angstrom": 2.62}, "Pd–In": {"least_angstrom": 2.59, "mean_angstrom": 2.82}}, "area_angstrom2": 145.1, "film_principal_strains": [0.0625, 0.0411], "angle_as_laid_between_film_shortest_in_plane_bond_and_face_shortest_repeat_degrees": 25.2, "k_mesh": [3, 2, 1], "electron_barrier_with_HSE06_edges_eV": 0.25, "ceramic_HSE06_gap_on_its_mesh_eV": 2.65, "barrier_range_over_the_middle_atoms_eV": 0.22, "barrier_definition": "The bulk's HSE06 conduction edge, lined up on the electrostatic potential at the slab's middle atoms, less the slab's r²SCAN+rVV10 Fermi level. The range is the span of those atoms' line-ups. That span is between single sites of a thin, relaxed slab, and isn't the mean's error. In 101 test designs the innermost atoms alone moved the mean by at most about 0.25 eV.", "bulk_HSE06_and_r2SCAN_edges_seconds_on_16_CPUs": 905, "structure_relaxed_by_PET_MAD": {"cell_angstrom": [[5.848, 8.27, 0.0], [-11.695, 8.27, 0.0], [0.0, 0.0, 32.617]], "elements": ["O", "O", "O", "O", "In", "In", "O", "O", "In", "In", "In", "In", "O", "O", "In", "In", "O", "O", "O", "O", "In", "In", "O", "O", "O", "O", "O", "O", "In", "In", "In", "In", "O", "O", "O", "O", "O", "O", "In", "In", "O", "O", "O", "O", "In", "In", "O", "O", "In", "In", "In", "In", "O", "O", "In", "In", "O", "O", "O", "O", "In", "In", "O", "O", "O", "O", "O", "O", "In", "In", "In", "In", "O", "O", "O", "O", "O", "O", "In", "In", "O", "O", "O", "O", "In", "In", "O", "O", "In", "In", "In", "In", "O", "O", "In", "In", "O", "O", "O", "O", "In", "In", "O", "O", "O", "O", "O", "O", "In", "In", "In", "In", "O", "O", "O", "O", "O", "O", "In", "In", "O", "O", "O", "O", "In", "In", "O", "O", "In", "In", "In", "In", "O", "O", "In", "In", "O", "O", "O", "O", "In", "In", "O", "O", "O", "O", "O", "O", "In", "In", "In", "In", "O", "O", "O", "O", "O", "O", "In", "In", "Pd", "Pd", "Pd", "Pd", "Pd", "Pd", "Pd", "Pd", "Pd", "Pd", "Pd", "Pd", "Pd", "Pd", "Pd", "Pd", "Pd", "Pd", "Pd", "Pd", "Pd", "Pd", "Pd", "Pd", "Pd", "Pd", "Pd", "Pd", "Pd", "Pd", "Pd", "Pd", "Pd", "Pd", "Pd", "Pd", "Pd", "Pd", "Pd", "Pd", "Pd", "Pd", "Pd", "Pd", "Pd", "Pd", "Pd", "Pd", "Pd", "Pd", "Pd", "Pd", "Pd", "Pd", "Pd", "Pd", "Pd", "Pd", "Pd", "Pd", "Pd", "Pd", "Pd", "Pd", "Pd", "Pd", "Pd", "Pd", "Pd", "Pd", "Pd", "Pd", "Pd", "Pd", "Pd", "Pd", "Pd", "Pd", "Pd", "Pd"], "positions_angstrom": [[-5.221, 8.37, 5.5], [3.55, 8.37, 5.5], [-7.953, 10.324, 5.558], [0.818, 10.324, 5.558], [-10.026, 10.097, 5.794], [-1.255, 10.097, 5.794], [-5.594, 14.026, 5.714], [-2.67, 5.756, 5.714], [-7.319, 8.248, 5.914], [1.453, 8.248, 5.914], [-1.456, 4.133, 5.922], [-4.379, 12.403, 5.922], [-0.337, 2.392, 5.707], [-3.261, 10.662, 5.707], [4.131, 6.4, 6.093], [-4.64, 6.4, 6.093], [2.006, 6.178, 6.046], [-6.766, 6.178, 6.046], [-0.716, 8.102, 6.023], [-9.488, 8.102, 6.023], [-4.563, 9.436, 7.237], [-1.639, 1.166, 7.237], [-0.419, 5.175, 7.426], [-3.342, 13.445, 7.426], [1.941, 2.932, 7.524], [-0.983, 11.202, 7.524], [-5.404, 11.446, 7.482], [-2.48, 3.176, 7.482], [-7.52, 11.087, 7.577], [1.252, 11.087, 7.577], [-1.666, 6.943, 7.495], [-4.59, 15.213, 7.495], [-7.813, 13.185, 7.729], [-4.889, 4.915, 7.729], [-6.687, 9.05, 7.808], [2.084, 9.05, 7.808], [5.048, 7.526, 7.733], [-3.724, 7.526, 7.733], [1.675, 5.075, 7.827], [-7.096, 5.075, 7.827], [-9.633, 8.266, 9.02], [-0.861, 8.266, 9.02], [-3.616, 10.112, 9.082], [-0.692, 1.842, 9.082], [-1.258, 3.982, 9.168], [-4.182, 12.252, 9.168], [2.256, 6.555, 9.336], [-6.516, 6.555, 9.336], [1.457, 2.078, 9.428], [-1.467, 10.348, 9.428], [-7.294, 14.472, 9.388], [-4.37, 6.202, 9.388], [-5.154, 14.119, 9.417], [-2.23, 5.849, 9.417], [-7.517, 8.417, 9.639], [1.255, 8.417, 9.639], [-8.092, 10.565, 9.661], [0.68, 10.565, 9.661], [0.834, 4.162, 9.713], [-2.09, 12.432, 9.713], [-1.653, 7.364, 10.9], [-4.577, 15.634, 10.9], [-7.909, 13.163, 11.02], [-4.986, 4.893, 11.02], [-4.985, 11.644, 11.035], [-2.061, 3.374, 11.035], [4.91, 7.481, 11.066], [-3.862, 7.481, 11.066], [-4.188, 9.584, 11.177], [-1.264, 1.314, 11.177], [1.66, 5.449, 11.177], [-7.112, 5.449, 11.177], [-6.275, 9.175, 11.279], [2.497, 9.175, 11.279], [-10.742, 9.514, 11.336], [-1.97, 9.514, 11.336], [0.427, 7.261, 11.34], [-8.344, 7.261, 11.34], [-7.112, 11.231, 11.419], [-4.188, 2.961, 11.419], [0.703, 4.232, 12.66], [-2.222, 12.504, 12.67], [-1.963, 6.232, 12.702], [-4.882, 14.496, 12.708], [-7.106, 14.333, 12.714], [-4.184, 6.065, 12.719], [-8.336, 10.179, 12.936], [0.429, 10.182, 12.937], [-1.457, 4.127, 12.975], [-4.379, 12.393, 12.989], [-7.296, 8.266, 12.967], [1.471, 8.271, 12.967], [2.498, 6.36, 13.035], [-6.27, 6.354, 13.037], [1.271, 2.188, 13.235], [-1.657, 10.458, 13.239], [-3.865, 10.289, 13.257], [-0.944, 2.024, 13.242], [-6.533, 12.29, 13.313], [-3.611, 4.021, 13.314], [1.267, 5.295, 14.5], [-1.652, 13.562, 14.514], [-6.257, 9.278, 14.632], [2.497, 9.288, 14.632], [4.899, 7.041, 14.598], [-3.867, 7.034, 14.615], [0.435, 7.369, 14.674], [-8.328, 7.354, 14.666], [-1.647, 6.955, 14.725], [-4.566, 15.218, 14.734], [-7.512, 11.093, 14.767], [1.256, 11.094, 14.775], [-10.728, 9.058, 14.92], [-1.966, 9.064, 14.943], [-0.851, 4.874, 14.932], [-3.773, 13.129, 14.968], [2.064, 3.371, 14.983], [-0.859, 11.631, 14.99], [-4.173, 9.166, 15.032], [-1.252, 0.896, 14.999], [-6.684, 12.417, 16.263], [-3.764, 4.113, 16.281], [2.274, 6.0, 16.24], [-6.469, 5.991, 16.25], [1.663, 8.135, 16.321], [-7.098, 8.135, 16.315], [-0.687, 2.378, 16.533], [-3.614, 10.643, 16.605], [4.416, 6.219, 16.539], [-4.341, 6.198, 16.556], [-10.221, 10.331, 16.643], [-1.464, 10.336, 16.656], [-8.074, 9.993, 16.627], [0.673, 9.975, 16.674], [-4.583, 12.526, 16.868], [-1.644, 4.245, 16.818], [-2.201, 6.406, 16.791], [-5.151, 14.706, 16.793], [3.76, 8.249, 16.905], [-4.982, 8.24, 16.949], [-7.501, 11.511, 18.075], [-4.625, 3.232, 18.117], [-10.889, 9.062, 18.277], [-2.033, 9.012, 18.316], [0.955, 7.472, 18.266], [-7.879, 7.516, 18.19], [2.1, 3.337, 18.3], [-0.922, 11.682, 18.274], [1.73, 5.43, 18.231], [-7.088, 5.505, 18.243], [-4.192, 9.513, 18.389], [-1.286, 1.256, 18.32], [-0.36, 5.012, 18.381], [-3.369, 13.371, 18.434], [3.902, 5.458, 18.521], [-4.858, 5.406, 18.53], [-5.49, 11.307, 18.575], [-2.538, 3.015, 18.499], [-1.128, 7.098, 18.434], [-9.959, 7.18, 18.444], [-5.64, 21.071, 20.487], [-8.176, 16.889, 20.606], [-10.757, 15.729, 20.498], [-7.806, 22.737, 20.727], [-8.091, 19.765, 20.555], [-10.555, 18.531, 20.584], [-13.215, 17.334, 20.491], [-10.022, 24.416, 20.593], [-10.338, 21.584, 20.552], [-12.846, 20.124, 20.49], [-15.457, 19.007, 20.701], [-12.332, 26.04, 20.589], [-12.6, 23.214, 20.671], [-15.183, 21.805, 20.556], [-17.767, 20.624, 20.572], [-3.098, 19.473, 20.491], [-14.859, 24.883, 20.683], [-5.811, 15.252, 20.605], [-8.354, 14.085, 20.529], [-5.562, 18.134, 20.528], [-3.704, 20.968, 22.668], [-6.524, 16.779, 22.755], [-9.181, 15.491, 22.719], [-5.972, 22.6, 22.726], [-6.294, 19.661, 22.687], [-8.9, 18.399, 22.768], [-11.548, 17.159, 22.709], [-8.323, 24.292, 22.775], [-8.651, 21.263, 22.756], [-11.22, 20.098, 22.718], [-13.798, 18.856, 22.754], [-10.672, 25.908, 22.768], [-10.922, 22.993, 22.78], [-13.543, 21.704, 22.72], [-16.191, 20.529, 22.786], [-13.073, 27.572, 22.698], [-13.259, 24.682, 22.803], [-15.861, 23.376, 22.734], [-6.82, 13.846, 22.737], [-3.94, 18.08, 22.762], [-7.81, 12.523, 24.87], [-4.886, 16.658, 24.87], [-7.518, 15.418, 24.87], [-10.15, 14.177, 24.87], [-4.594, 19.553, 24.87], [-7.226, 18.312, 24.87], [-9.857, 17.072, 24.87], [-12.489, 15.831, 24.87], [-6.933, 21.207, 24.87], [-9.565, 19.966, 24.87], [-12.196, 18.726, 24.87], [-14.828, 17.485, 24.87], [-9.272, 22.86, 24.87], [-11.904, 21.62, 24.87], [-14.535, 20.38, 24.87], [-17.167, 19.139, 24.87], [-11.611, 24.514, 24.87], [-14.243, 23.274, 24.87], [-16.874, 22.034, 24.87], [-13.95, 26.168, 24.87], [-5.276, 21.069, 27.117], [-8.2, 16.934, 27.117], [-10.832, 15.693, 27.117], [-7.616, 22.723, 27.117], [-7.908, 19.828, 27.117], [-10.539, 18.588, 27.117], [-13.171, 17.347, 27.117], [-9.955, 24.377, 27.117], [-10.247, 21.482, 27.117], [-12.878, 20.242, 27.117], [-15.51, 19.001, 27.117], [-12.294, 26.031, 27.117], [-12.586, 23.136, 27.117], [-15.218, 21.896, 27.117], [-17.849, 20.655, 27.117], [-2.937, 19.415, 27.117], [-14.925, 24.79, 27.117], [-5.861, 15.28, 27.117], [-8.493, 14.039, 27.117], [-5.569, 18.174, 27.117]]}, "structure_relaxed_by_DFT": {"cell_angstrom": [[5.848, 8.27, 0.0], [-11.695, 8.27, 0.0], [0.0, 0.0, 32.617]], "elements": ["O", "O", "O", "O", "In", "In", "O", "O", "In", "In", "In", "In", "O", "O", "In", "In", "O", "O", "O", "O", "In", "In", "O", "O", "O", "O", "O", "O", "In", "In", "In", "In", "O", "O", "O", "O", "O", "O", "In", "In", "O", "O", "O", "O", "In", "In", "O", "O", "In", "In", "In", "In", "O", "O", "In", "In", "O", "O", "O", "O", "In", "In", "O", "O", "O", "O", "O", "O", "In", "In", "In", "In", "O", "O", "O", "O", "O", "O", "In", "In", "O", "O", "O", "O", "In", "In", "O", "O", "In", "In", "In", "In", "O", "O", "In", "In", "O", "O", "O", "O", "In", "In", "O", "O", "O", "O", "O", "O", "In", "In", "In", "In", "O", "O", "O", "O", "O", "O", "In", "In", "O", "O", "O", "O", "In", "In", "O", "O", "In", "In", "In", "In", "O", "O", "In", "In", "O", "O", "O", "O", "In", "In", "O", "O", "O", "O", "O", "O", "In", "In", "In", "In", "O", "O", "O", "O", "O", "O", "In", "In", "Pd", "Pd", "Pd", "Pd", "Pd", "Pd", "Pd", "Pd", "Pd", "Pd", "Pd", "Pd", "Pd", "Pd", "Pd", "Pd", "Pd", "Pd", "Pd", "Pd", "Pd", "Pd", "Pd", "Pd", "Pd", "Pd", "Pd", "Pd", "Pd", "Pd", "Pd", "Pd", "Pd", "Pd", "Pd", "Pd", "Pd", "Pd", "Pd", "Pd", "Pd", "Pd", "Pd", "Pd", "Pd", "Pd", "Pd", "Pd", "Pd", "Pd", "Pd", "Pd", "Pd", "Pd", "Pd", "Pd", "Pd", "Pd", "Pd", "Pd", "Pd", "Pd", "Pd", "Pd", "Pd", "Pd", "Pd", "Pd", "Pd", "Pd", "Pd", "Pd", "Pd", "Pd", "Pd", "Pd", "Pd", "Pd", "Pd", "Pd"], "positions_angstrom": [[-5.221, 8.37, 5.5], [3.55, 8.37, 5.5], [-7.953, 10.324, 5.558], [0.818, 10.324, 5.558], [-10.026, 10.097, 5.794], [-1.255, 10.097, 5.794], [-5.594, 14.026, 5.714], [-2.67, 5.756, 5.714], [-7.319, 8.248, 5.914], [1.453, 8.248, 5.914], [-1.456, 4.133, 5.922], [-4.379, 12.403, 5.922], [-0.337, 2.392, 5.707], [-3.261, 10.662, 5.707], [4.131, 6.4, 6.093], [-4.64, 6.4, 6.093], [2.006, 6.178, 6.046], [-6.766, 6.178, 6.046], [-0.716, 8.102, 6.023], [-9.488, 8.102, 6.023], [-4.563, 9.436, 7.237], [-1.639, 1.166, 7.237], [-0.419, 5.175, 7.426], [-3.342, 13.445, 7.426], [1.941, 2.932, 7.524], [-0.983, 11.202, 7.524], [-5.404, 11.446, 7.482], [-2.48, 3.176, 7.482], [-7.52, 11.087, 7.577], [1.252, 11.087, 7.577], [-1.666, 6.943, 7.495], [-4.59, 15.213, 7.495], [-7.813, 13.185, 7.729], [-4.889, 4.915, 7.729], [-6.687, 9.05, 7.808], [2.084, 9.05, 7.808], [5.048, 7.526, 7.733], [-3.724, 7.526, 7.733], [1.675, 5.075, 7.827], [-7.096, 5.075, 7.827], [-9.633, 8.266, 9.02], [-0.861, 8.266, 9.02], [-3.616, 10.112, 9.082], [-0.692, 1.842, 9.082], [-1.258, 3.982, 9.168], [-4.182, 12.252, 9.168], [2.256, 6.555, 9.336], [-6.516, 6.555, 9.336], [1.457, 2.078, 9.428], [-1.467, 10.348, 9.428], [-7.294, 14.472, 9.388], [-4.37, 6.202, 9.388], [-5.154, 14.119, 9.417], [-2.23, 5.849, 9.417], [-7.517, 8.417, 9.639], [1.255, 8.417, 9.639], [-8.092, 10.565, 9.661], [0.68, 10.565, 9.661], [0.834, 4.162, 9.713], [-2.09, 12.432, 9.713], [-1.653, 7.364, 10.9], [-4.577, 15.634, 10.9], [-7.909, 13.163, 11.02], [-4.986, 4.893, 11.02], [-4.985, 11.644, 11.035], [-2.061, 3.374, 11.035], [4.91, 7.481, 11.066], [-3.862, 7.481, 11.066], [-4.188, 9.584, 11.177], [-1.264, 1.314, 11.177], [1.66, 5.449, 11.177], [-7.112, 5.449, 11.177], [-6.275, 9.175, 11.279], [2.497, 9.175, 11.279], [-10.742, 9.514, 11.336], [-1.97, 9.514, 11.336], [0.427, 7.261, 11.34], [-8.344, 7.261, 11.34], [-7.112, 11.231, 11.419], [-4.188, 2.961, 11.419], [0.699, 4.234, 12.648], [-2.226, 12.504, 12.655], [-1.964, 6.23, 12.69], [-4.885, 14.493, 12.694], [-7.106, 14.331, 12.719], [-4.184, 6.061, 12.722], [-8.342, 10.181, 12.919], [0.424, 10.182, 12.922], [-1.46, 4.125, 12.98], [-4.382, 12.392, 12.993], [-7.299, 8.267, 12.971], [1.47, 8.272, 12.973], [2.498, 6.357, 13.022], [-6.271, 6.351, 13.022], [1.268, 2.19, 13.238], [-1.66, 10.458, 13.242], [-3.87, 10.287, 13.245], [-0.946, 2.021, 13.232], [-6.537, 12.286, 13.302], [-3.614, 4.015, 13.302], [1.263, 5.296, 14.5], [-1.66, 13.56, 14.508], [-6.262, 9.276, 14.611], [2.499, 9.285, 14.614], [4.9, 7.034, 14.587], [-3.866, 7.032, 14.596], [0.432, 7.363, 14.664], [-8.337, 7.347, 14.644], [-1.65, 6.953, 14.731], [-4.571, 15.214, 14.738], [-7.516, 11.091, 14.763], [1.25, 11.09, 14.772], [-10.728, 9.052, 14.894], [-1.968, 9.058, 14.915], [-0.854, 4.873, 14.92], [-3.78, 13.126, 14.951], [2.057, 3.37, 14.958], [-0.87, 11.629, 14.966], [-4.178, 9.164, 15.027], [-1.252, 0.892, 14.999], [-6.694, 12.404, 16.247], [-3.777, 4.117, 16.25], [2.276, 6.0, 16.228], [-6.479, 5.995, 16.226], [1.665, 8.139, 16.317], [-7.108, 8.135, 16.303], [-0.693, 2.372, 16.502], [-3.631, 10.63, 16.575], [4.416, 6.213, 16.538], [-4.348, 6.197, 16.544], [-10.23, 10.328, 16.631], [-1.472, 10.33, 16.644], [-8.08, 9.993, 16.597], [0.674, 9.982, 16.636], [-4.592, 12.51, 16.857], [-1.654, 4.236, 16.808], [-2.21, 6.398, 16.78], [-5.156, 14.692, 16.781], [3.764, 8.248, 16.882], [-4.991, 8.24, 16.909], [-7.51, 11.489, 18.072], [-4.629, 3.225, 18.109], [-10.89, 9.05, 18.216], [-2.041, 8.995, 18.228], [0.928, 7.471, 18.214], [-7.917, 7.513, 18.144], [2.08, 3.344, 18.256], [-0.924, 11.687, 18.227], [1.726, 5.434, 18.224], [-7.095, 5.515, 18.23], [-4.195, 9.484, 18.387], [-1.291, 1.248, 18.324], [-0.353, 5.0, 18.337], [-3.349, 13.337, 18.371], [3.908, 5.438, 18.494], [-4.876, 5.411, 18.481], [-5.488, 11.309, 18.549], [-2.54, 3.024, 18.426], [-1.152, 7.079, 18.45], [-9.99, 7.156, 18.465], [-5.63, 21.049, 20.446], [-8.183, 16.895, 20.601], [-10.752, 15.747, 20.451], [-7.813, 22.726, 20.742], [-8.084, 19.763, 20.49], [-10.558, 18.54, 20.581], [-13.228, 17.324, 20.439], [-10.038, 24.408, 20.572], [-10.32, 21.583, 20.502], [-12.852, 20.107, 20.437], [-15.46, 19.009, 20.679], [-12.34, 26.02, 20.541], [-12.603, 23.191, 20.657], [-15.203, 21.787, 20.499], [-17.777, 20.64, 20.531], [-3.058, 19.448, 20.452], [-14.852, 24.874, 20.657], [-5.824, 15.245, 20.597], [-8.368, 14.116, 20.492], [-5.538, 18.124, 20.486], [-3.706, 20.964, 22.615], [-6.518, 16.801, 22.71], [-9.192, 15.49, 22.678], [-5.949, 22.609, 22.677], [-6.289, 19.667, 22.64], [-8.895, 18.419, 22.726], [-11.556, 17.16, 22.67], [-8.32, 24.316, 22.733], [-8.662, 21.239, 22.709], [-11.228, 20.12, 22.672], [-13.79, 18.864, 22.709], [-10.676, 25.912, 22.718], [-10.916, 22.994, 22.741], [-13.556, 21.694, 22.672], [-16.203, 20.543, 22.741], [-13.076, 27.57, 22.647], [-13.255, 24.674, 22.767], [-15.853, 23.374, 22.686], [-6.836, 13.844, 22.698], [-3.933, 18.079, 22.725], [-7.808, 12.535, 24.804], [-4.884, 16.67, 24.804], [-7.516, 15.43, 24.804], [-10.147, 14.189, 24.804], [-4.592, 19.565, 24.804], [-7.223, 18.324, 24.804], [-9.855, 17.084, 24.804], [-12.486, 15.843, 24.804], [-6.931, 21.219, 24.804], [-9.562, 19.978, 24.804], [-12.194, 18.738, 24.804], [-14.826, 17.497, 24.804], [-9.27, 22.872, 24.804], [-11.902, 21.632, 24.804], [-14.533, 20.392, 24.804], [-17.165, 19.151, 24.804], [-11.609, 24.526, 24.804], [-14.241, 23.286, 24.804], [-16.872, 22.046, 24.804], [-13.948, 26.18, 24.804], [-5.274, 21.081, 27.051], [-8.198, 16.946, 27.051], [-10.83, 15.705, 27.051], [-7.613, 22.735, 27.051], [-7.906, 19.84, 27.051], [-10.537, 18.6, 27.051], [-13.169, 17.359, 27.051], [-9.952, 24.389, 27.051], [-10.245, 21.494, 27.051], [-12.876, 20.254, 27.051], [-15.508, 19.013, 27.051], [-12.292, 26.043, 27.051], [-12.584, 23.148, 27.051], [-15.215, 21.908, 27.051], [-17.847, 20.667, 27.051], [-2.935, 19.427, 27.051], [-14.923, 24.802, 27.051], [-5.859, 15.292, 27.051], [-8.49, 14.051, 27.051], [-5.567, 18.186, 27.051]]}, "run_times": ["search of a film's placings with PET-MAD (240 atoms): 182 s on 16 vCPUs (AMD EPYC).", "r²SCAN+rVV10 relaxation of a slab (240 atoms): 364 s on 60 vCPUs (AMD EPYC).", "r²SCAN+rVV10 relaxation of a slab, 4 runs (80 to 160 atoms): 183 to 666 s each on 16 vCPUs (AMD EPYC, Intel Xeon).", "r²SCAN+rVV10 levels of a slab (240 atoms): 232 s on 60 vCPUs (AMD EPYC)."]}